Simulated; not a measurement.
{"formula": "LaSc4", "space_group": "I4/m", "property": "magnetic moments under pressure", "method": {"name": "r²SCAN, from cells of slightly less and more volume with the shape and atoms relaxed, at 0 K", "program": "dft", "known_error": "In our tests of r²SCAN on three strongly magnetic metals, the net moment's fall with pressure was within 12% of the measured one in two of them, but three times too small in YFe₂, and in 29 crystals whose d ln m/d ln V was 1 or more, another meta-GGA found no magnetic order in half, and typically differed by a factor of two in the rest."}, "caution": "The crystal's structure or ground state is in some doubt; see the notes after the results.", "values": {"log_moment_slope_with_log_volume": 1.89, "hydrostatic_bulk_modulus_GPa": 44.8}, "structure": {"cell": {"a": 7.385, "c": 4.963}, "sites": [["La", "2a", 0, 0, 0], ["Sc", "8h", 0.1977, 0.4054, 0]], "relaxed_in": "r²SCAN", "starting_structure": "a calculated one from the Alexandria database"}, "ground_state": {"method": "r²SCAN", "program": "dft", "energy_above_hull_meV_per_atom": 117, "magnetic_order": "antiferromagnetic", "kind_of_order_is_decided_in_this_method": false}, "notes_on_the_results": {"notes": ["With 2% less and more volume (steps of 0.02 in ln V), and the shape and atoms relaxed, in the same magnetic order, the pressure changes by +0.93 and −0.87 GPa, which is a bulk modulus of 44.8 GPa. Each 1% of volume changes a by 0.35% and c by 0.30%.", "The integral of the spin density's size, which is 0.23 μB per atom, changes by −3.49% when squeezed and by +4.07% when stretched, so d ln m/d ln V is 1.89.", "The remaining notes are on the crystal's structure and ground state.", "The magnetic order is undecided, since the lowest states are too close to rank with confidence. DFT often gives a metal weak moments that the real one lacks, so this one's may not be real."]}, "run_times": {"this_property": ["r²SCAN relaxation in a fixed cell, 7 runs (10 atoms, 320 k-points, spin-polarised): from 20 s (1 step) to 50 s (3 steps) on 16 vCPUs (Intel Xeon), summing to 3.6 min."]}}